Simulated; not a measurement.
{"property": "hyperfine couplings of a paramagnetic defect, as ESR and ENDOR would see them", "host": "silicon", "formula": "Si", "defect": "Zn on a site of Si next to an interstitial Li", "symbol": "Zn_Si–Li_i", "charge": 0, "spin_S": "1/2", "method": "Every coupling is calculated by DFT, and not measured, in the plane-wave PAW program VASP 6.6.1 (a patched build), with the tensors as in Szász, Hornos, Marsman and Gali (Phys. Rev. B 88, 075202). Each is under its method's name: the screened hybrid HSE06; DD-PBE0, an unscreened hybrid with a share of 1/ε∞ = 0.089 of exact exchange (with ε∞ from HSE06 in our DFT code); the meta-GGA r²SCAN; or the GGA PBEsol. With less exact exchange a trapped carrier tends to spread further. The cell has 216 sites, on r²SCAN's lattice from our DFT code, with the Γ point alone, a cutoff of 435 eV and the PAW files Li_sv_GW, Si_GW and Zn_GW. The starting structure and the spin came from an earlier search over sites, shapes and spins, in r²SCAN and HSE06 in our DFT code. That state was first relaxed more tightly in HSE06 in that program. HSE06 relaxed it at that spin, aiming at forces under 0.05 eV/Å. Each method was then made self-consistent at that one structure and spin, from HSE06's orbitals. To show the one k-point's error, which is probably smaller in the hybrids, PBEsol was also run on a 2×2×2 Monkhorst–Pack mesh. It leaves out the frozen core's polarisation at Si and Zn. The calculation is scalar-relativistic, with no spin–orbit coupling, and so has no g shift and no orbital term. It has no vibrations either. Nuclear spins, moments and abundances are from EasySpin's table, after Stone (IAEA INDC(NDS)-0658 and 0650). For Zn the quadrupole moment is from Stone's later table (INDC(NDS)-0833).", "lab_check": "For nuclei other than transition-metal guests' own, the method passed its check against 73 measured couplings of 45 centres: HSE06's median error in a coupling's size was 7%, with 65 within 30%. DD-PBE0's was 7%, r²SCAN's 10% and PBEsol's 19%. HSE06's median error in 16 measured quadrupole couplings' sizes was 8%, and 58 of 71 centres had the point group of their source's model. Signs weren't checked, and many of the measured values were read from abstracts or from others' tables. Another 8 measured centres have no finished calculation.", "known_error": "In tests in HSE06 on a few centres, the largest coupling of the atom with the most spin changed by up to 7% in a cell twice as large (5 centres, in SiC, AlN, Si₃N₄ and HfO₂), by up to 3% with a higher cutoff and finer grids (9 centres), and by under 1% when relaxed further (10). In the first two of those tests, weaker couplings changed by up to 11% and 6%. All of those were at the Γ point. For five more centres in smaller cells of InGaZnO₄, In₂O₃ and ZnO, three of them at a mean-value point, the higher cutoff and finer grids changed none by over 4%. In narrower gaps the spin reaches further, and the errors are larger: for Se⁺ in Si, in PBEsol, 512 sites on a mesh changed the nearest Si's coupling by about 20%, and a weaker one by over a factor of two. Each PAW file was tested on a few small radicals or free ions, against all-electron X2C in PySCF in the same functional, with the coupling's operator by our own code. Each isotope below has VASP's error in a for the worst test with s-like spin, and for the worst with pure p or d spin, whose a comes from polarisation alone, where there was such a test. Those errors are percentages of the all-electron HSE06 value, and a positive one lies on the side away from zero. With p or d spin, much of r²SCAN's and PBEsol's difference from HSE06 in a is this error in the core's treatment, so b and the atoms' spins compare the functionals more fairly. The field gradients weren't tested in that way. Quadrupole couplings of B, Zn, Ga, Ge and In may be somewhat off. Searching 61 defects again, with three times the random moves, found a lower state at 7 of their 183 stable charges (4%).", "definitions": "Couplings are for H = S·A·I, with the state's whole spin S, and include the sign of the isotope's magnetic moment. The isotropic part a is the contact term. The axial part b is half of the dipolar principal value of largest size, so an axial tensor has a + 2b along its axis and a − b across it. At g = 2, 28.0 MHz splits a line by 1 mT. Vzz is the electric field gradient's principal value of largest size, and η is |Vxx − Vyy|/|Vzz|. In the methods other than HSE06, b and Vzz are from the principal values whose axes lie nearest to HSE06's. An atom's spin is the net spin, in electrons, of all the space that is nearer to it than to any other atom, so a vacancy's is shared among its neighbours. The parts by angular momentum are those within its PAW sphere, which misses much of a diffuse orbital and can take in some of a neighbour's. Places are in Å from the defect's middle. They and the axes are in the Cartesian frame of the primitive cell below. A small v is a vacancy.", "notes": ["In HSE06 16% of the net spin lies on the half of the cell's atoms that are furthest from the defect and from its main spins, so its couplings probably depend on the cell's size.", "In PBEsol on the mesh a level is partly filled, or a filled one lies above an empty one, so there the state isn't a gapped ground state at this spin.", "The quadrupole coupling of Li may be somewhat too large. "], "structure_in_HSE06": {"in_words": "One Li lies between the sites, with 1 Zn at 2.38 Å and 9 Si at 2.50 to 2.83 Å. One Zn lies on a 4-fold site of Si, with 4 Si at 2.31 to 2.55 Å and 1 Li at 2.38 Å. Those two atoms are 2.38 Å apart.", "atoms_as_element_x_y_z_spin": ["Li 0.70 -0.70 0.66 0.01", "Zn -0.70 0.70 -0.66 0.09", "Si -1.98 1.98 -2.09 0.02", "Si 0.85 1.94 0.71 0.04", "Si -1.94 -0.85 0.71 0.04", "Si 2.21 0.64 2.14 0.00", "Si -0.64 -2.21 2.14 0.00", "Si 2.19 -2.19 -0.67 0.02", "Si 0.82 -0.83 -2.04 0.24", "Si 0.79 -0.79 3.44 0.00", "Si 3.53 -0.78 0.73 0.00", "Si 0.78 -3.53 0.73 0.00"]}, "spin_on_all_atoms_by_element": {"HSE06": {"Li": 0.01, "Si": 0.89, "Zn": 0.09}, "DD-PBE0": {"Li": 0.01, "Si": 0.91, "Zn": 0.08}, "r²SCAN": {"Li": 0.01, "Si": 0.92, "Zn": 0.07}, "PBEsol": {"Li": 0.01, "Si": 0.93, "Zn": 0.06}, "PBEsol on the mesh": {"Li": 0.01, "Si": 0.92, "Zn": 0.07}}, "isotopes": {"⁶⁷Zn": {"I": "5/2", "γ/2π_MHz/T": 2.669, "Q_barn": 0.122, "natural_abundance_percent": 4.1, "tests_on_radicals": {"with s-like spin": {"all_electron_a_in_HSE06_MHz": 577, "VASP's_error_percent": {"HSE06": -2, "r²SCAN": -1, "PBEsol": 0}}, "VASP's_error_in_b_in_HSE06_percent": 3}}, "⁷Li": {"I": "3/2", "γ/2π_MHz/T": 16.548, "Q_barn": -0.04, "natural_abundance_percent": 92.41, "tests_on_radicals": {"with s-like spin": {"all_electron_a_in_HSE06_MHz": 385, "VASP's_error_percent": {"HSE06": -5, "r²SCAN": -7, "PBEsol": -4}}}}, "²⁹Si": {"I": "1/2", "γ/2π_MHz/T": -8.465, "natural_abundance_percent": 4.6832, "tests_on_radicals": {"with s-like spin": {"all_electron_a_in_HSE06_MHz": -416, "VASP's_error_percent": {"HSE06": 1, "r²SCAN": -5, "PBEsol": 2}}, "with pure p spin": {"all_electron_a_in_HSE06_MHz": -145, "VASP's_error_percent": {"HSE06": 3, "r²SCAN": -15, "PBEsol": 8}}, "VASP's_error_in_b_in_HSE06_percent": -1}}}, "about_the_shells": "No symmetry was imposed on the runs. The approximate point group has those of the crystal's operations that keep the nearby atoms within 0.07 Å (0.2 Å in a flexible network, if its bonds match), and the main spins and their couplings within 15%, in HSE06 or on a mesh if one was run. Spins and tensors are averaged over it, since the supercell and its k-point often have less symmetry than the defect. Where they split like nuclei by more than that, the group found is too low. A shell is the nuclei of one element that lie about as far from the defect's middle and whose principal values match within about 5% of the largest, by symmetry or by chance. Its values are their mean, and its place, neighbours and axis are those of one of them. Only the defect's own atoms, those with the most spin and the most strongly coupled are given, and none that lies nearly as close to the defect's image in the next cell. The values are for one frozen structure, whose spin can be gathered on fewer atoms than ESR finds. A real centre that hops or tunnels between like distortions shows their average, and one on another of the host's sites may differ.", "approximate_point_group": "Cs", "shells": [{"nucleus": "⁶⁷Zn", "count": 1, "role": "the defect's own", "place_Å": "-0.70 0.70 -0.66", "from_the_nearest_atom_with_the_most_spin_Å": 2.55, "neighbours": "4 Si at 2.31 to 2.55 Å and 1 Li at 2.38 Å", "spin_on_each_atom": {"HSE06": 0.094, "DD-PBE0": 0.076, "r²SCAN": 0.074, "PBEsol": 0.059, "PBEsol on the mesh": 0.069}, "spin_in_its_sphere_in_HSE06": {"s": -0.001, "p": 0.041, "d": 0.009}, "isotropic_a_MHz": {"HSE06": -9.53, "DD-PBE0": -4.63, "r²SCAN": -4.87, "PBEsol": 0.2, "PBEsol on the mesh": -0.41}, "axial_b_MHz": {"HSE06": 7.68, "DD-PBE0": 6.3, "r²SCAN": 6.22, "PBEsol": 4.95, "PBEsol on the mesh": 3.67}, "principal_values_in_HSE06_MHz": [-17.3, -17.1, 5.83], "axis_of_b_in_HSE06": "-0.55 0.55 0.63", "quadrupole_coupling_eQVzz/h_MHz": {"HSE06": 27.3, "DD-PBE0": 24.0, "r²SCAN": 24.0, "PBEsol": 21.0, "PBEsol on the mesh": 18.3}, "η_in_HSE06": 0.67}, {"nucleus": "⁷Li", "count": 1, "role": "the defect's own", "place_Å": "0.70 -0.70 0.66", "from_the_nearest_atom_with_the_most_spin_Å": 2.71, "neighbours": "1 Zn at 2.38 Å and 9 Si at 2.50 to 2.83 Å", "spin_on_each_atom": {"HSE06": 0.014, "DD-PBE0": 0.013, "r²SCAN": 0.011, "PBEsol": 0.012, "PBEsol on the mesh": 0.012}, "isotropic_a_MHz": {"HSE06": -2.16, "DD-PBE0": -1.1, "PBEsol": -0.68, "PBEsol on the mesh": -0.61}, "axial_b_MHz": {"HSE06": 0.69, "DD-PBE0": 0.54, "r²SCAN": 0.54, "PBEsol": 0.41, "PBEsol on the mesh": 0.32}, "principal_values_in_HSE06_MHz": [-3.16, -2.54, -0.78], "axis_of_b_in_HSE06": "0.05 -0.05 1.00", "quadrupole_coupling_eQVzz/h_MHz": {"HSE06": 0.05, "DD-PBE0": 0.06, "r²SCAN": 0.06, "PBEsol": 0.06, "PBEsol on the mesh": 0.06}}, {"nucleus": "²⁹Si", "count": 1, "role": "the one with the most spin in HSE06", "place_Å": "0.82 -0.83 -2.04", "neighbours": "3 Si at 2.34 to 2.37 Å, 1 Zn at 2.55 Å and 1 Li at 2.71 Å", "spin_on_each_atom": {"HSE06": 0.243, "DD-PBE0": 0.187, "r²SCAN": 0.187, "PBEsol": 0.139, "PBEsol on the mesh": 0.123}, "spin_in_its_sphere_in_HSE06": {"s": 0.012, "p": 0.1, "d": 0.001}, "isotropic_a_MHz": {"HSE06": -88.3, "DD-PBE0": -65.3, "r²SCAN": -78.0, "PBEsol": -53.1, "PBEsol on the mesh": -44.8}, "axial_b_MHz": {"HSE06": -32.7, "DD-PBE0": -25.1, "r²SCAN": -24.9, "PBEsol": -18.5, "PBEsol on the mesh": -15.8}, "principal_values_in_HSE06_MHz": [-154, -55.8, -55.5], "axis_of_b_in_HSE06": "-0.57 0.57 0.60"}, {"nucleus": "²⁹Si", "count": 2, "place_Å": "3.51 -0.78 -4.73", "from_the_nearest_atom_with_the_most_spin_Å": 3.8, "neighbours": "4 Si at 2.36 to 2.37 Å", "spin_on_each_atom": {"HSE06": 0.031, "DD-PBE0": 0.028, "r²SCAN": 0.028, "PBEsol": 0.024, "PBEsol on the mesh": 0.021}, "spin_in_its_sphere_in_HSE06": {"s": 0.001, "p": 0.014, "d": 0.001}, "isotropic_a_MHz": {"HSE06": -10.6, "DD-PBE0": -8.34, "r²SCAN": -12.4, "PBEsol": -7.77, "PBEsol on the mesh": -7.03}, "axial_b_MHz": {"HSE06": -4.8, "DD-PBE0": -4.26, "r²SCAN": -4.26, "PBEsol": -3.59, "PBEsol on the mesh": -2.94}, "principal_values_in_HSE06_MHz": [-20.2, -5.94, -5.56], "axis_of_b_in_HSE06": "-0.60 0.51 0.62"}, {"nucleus": "²⁹Si", "count": 1, "place_Å": "3.55 -3.55 -2.03", "from_the_nearest_atom_with_the_most_spin_Å": 3.85, "neighbours": "4 Si at 2.35 Å", "spin_on_each_atom": {"HSE06": 0.031, "DD-PBE0": 0.027, "r²SCAN": 0.027, "PBEsol": 0.024, "PBEsol on the mesh": 0.02}, "spin_in_its_sphere_in_HSE06": {"s": 0.001, "p": 0.014, "d": 0.001}, "isotropic_a_MHz": {"HSE06": -8.13, "DD-PBE0": -6.57, "r²SCAN": -10.4, "PBEsol": -6.5, "PBEsol on the mesh": -5.66}, "axial_b_MHz": {"HSE06": -4.82, "DD-PBE0": -4.22, "r²SCAN": -4.15, "PBEsol": -3.53, "PBEsol on the mesh": -2.88}, "principal_values_in_HSE06_MHz": [-17.8, -3.48, -3.14], "axis_of_b_in_HSE06": "0.61 -0.61 -0.52"}, {"nucleus": "²⁹Si", "count": 2, "caution": "Some of these results are doubtful; see the notes after them.", "place_Å": "-1.94 -0.85 0.71", "from_the_nearest_atom_with_the_most_spin_Å": 3.9, "neighbours": "3 Si at 2.33 to 2.36 Å, 1 Zn at 2.41 Å and 1 Li at 2.64 Å", "spin_on_each_atom": {"HSE06": 0.035, "DD-PBE0": 0.03, "r²SCAN": 0.03, "PBEsol": 0.025, "PBEsol on the mesh": 0.038}, "spin_in_its_sphere_in_HSE06": {"s": 0.001, "p": 0.014, "d": 0.002}, "isotropic_a_MHz": {"HSE06": -8.0, "DD-PBE0": -5.41, "r²SCAN": -8.76, "PBEsol": -4.69, "PBEsol on the mesh": -9.57}, "axial_b_MHz": {"HSE06": -4.78, "DD-PBE0": -4.08, "r²SCAN": -4.02, "PBEsol": -3.35, "PBEsol on the mesh": -4.26}, "principal_values_in_HSE06_MHz": [-17.6, -3.52, -2.92], "axis_of_b_in_HSE06": "-0.66 -0.19 0.72", "notes_on_the_results": {"caution": ["Between the one k-point and the mesh, PBEsol differs by over a third in this shell's largest hyperfine coupling, so every method is rough there."]}}, {"nucleus": "²⁹Si", "count": 2, "place_Å": "-3.28 0.55 2.06", "from_the_nearest_atom_with_the_most_spin_Å": 5.96, "neighbours": "4 Si at 2.36 Å", "spin_on_each_atom": {"HSE06": 0.028, "DD-PBE0": 0.025, "r²SCAN": 0.025, "PBEsol": 0.022, "PBEsol on the mesh": 0.021}, "spin_in_its_sphere_in_HSE06": {"s": 0.001, "p": 0.012, "d": 0.001}, "isotropic_a_MHz": {"HSE06": -7.45, "DD-PBE0": -5.77, "r²SCAN": -9.11, "PBEsol": -5.62, "PBEsol on the mesh": -5.28}, "axial_b_MHz": {"HSE06": -4.13, "DD-PBE0": -3.77, "r²SCAN": -3.77, "PBEsol": -3.28, "PBEsol on the mesh": -2.47}, "principal_values_in_HSE06_MHz": [-15.7, -3.5, -3.13], "axis_of_b_in_HSE06": "-0.61 0.49 0.62"}, {"nucleus": "²⁹Si", "count": 1, "place_Å": "-3.31 3.31 -0.68", "from_the_nearest_atom_with_the_most_spin_Å": 6.0, "neighbours": "4 Si at 2.35 to 2.36 Å", "spin_on_each_atom": {"HSE06": 0.023, "DD-PBE0": 0.022, "r²SCAN": 0.022, "PBEsol": 0.02, "PBEsol on the mesh": 0.018}, "spin_in_its_sphere_in_HSE06": {"s": 0.001, "p": 0.011, "d": 0.001}, "isotropic_a_MHz": {"HSE06": -5.39, "DD-PBE0": -4.11, "r²SCAN": -7.44, "PBEsol": -4.05, "PBEsol on the mesh": -4.22}, "axial_b_MHz": {"HSE06": -3.62, "DD-PBE0": -3.43, "r²SCAN": -3.45, "PBEsol": -3.07, "PBEsol on the mesh": -2.33}, "principal_values_in_HSE06_MHz": [-12.6, -1.85, -1.68], "axis_of_b_in_HSE06": "0.60 -0.60 -0.54"}], "agreement_between_methods": {"about": "Each is against HSE06. The overlap is 1 − Σ|s − s′|/Σ(|s| + |s′|) over all atoms, and is 1 where their spins are the same. The counts and the mean are over the shells above that have a principal value of 5 MHz or more in HSE06, and the mean is of the changes' sizes, in the principal value whose axis lies nearest to that of HSE06's largest.", "DD-PBE0": {"overlap_of_the_atoms'_spins": 0.89, "shells_with_the_same_sign_of_a": "7 of 7", "same_strongest_shell": true, "mean_change_in_the_largest_principal_value_percent": 21}, "r²SCAN": {"overlap_of_the_atoms'_spins": 0.88, "shells_with_the_same_sign_of_a": "7 of 7", "same_strongest_shell": true, "mean_change_in_the_largest_principal_value_percent": 12}, "PBEsol": {"overlap_of_the_atoms'_spins": 0.79, "shells_with_the_same_sign_of_a": "6 of 7", "same_strongest_shell": true, "mean_change_in_the_largest_principal_value_percent": 34}}, "host_crystal": {"space_group": "Fd-3m", "primitive_cell_Å": ["0.0000 2.7221 -2.7221", "-2.7221 -2.7221 0.0000", "0.0000 2.7221 2.7221"], "supercell_matrix": [[-3, -6, -3], [-3, 0, 3], [-3, 0, -3]], "nearest_image_Å": 16.3}, "run_times": ["a rough start in PBEsol or PBEsol+U, an HSE06 relaxation, and the couplings in HSE06 and then in the three other methods, and in PBEsol on a mesh, in VASP (217 atoms): 12,420 s on 32 vCPUs (Intel Xeon)."]}